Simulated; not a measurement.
{"formula": "TiMnRuAl", "space_group": "F-43m", "property": "magnetic ground state among collinear orders", "method": {"name": "r²SCAN", "program": "dft", "known_error": "On metals of V to Ni other than oxides and halides in our tests, it told rightly whether a magnet has a net moment or is an antiferromagnet in 82 of 96, made strong magnets' net moments 14% too large on average, and gave moments to 13 of 22 that have no magnetic order. Its competing phases and elements may have used any of our builds. Put on one zero, their energies agreed within 0.13 meV per atom in nine of ten, but about one magnetic run in fifty ended in another state."}, "notes": ["The moments are spins alone, and a site's is that within a sphere whose radius is about 0.4 of its atom's shortest bond.", "Plain r²SCAN's moments in the antiferromagnetic metals that we tested were about right where the measured ones are large, but 1 to 2 μB too high where those are about 2 μB or less. Plain r²SCAN also gives moments, small or large, to many metals that have no magnetic order."], "caution": "Some of these results are doubtful; see the notes after them.", "values": {"magnetic_order": "antiferromagnetic", "kind_of_order_is_decided_in_this_method": true, "net_moment_μB_per_formula_unit": 0.0, "site_moments_μB": {"Ti": [0.53, -0.53, 0.25, -0.25], "Mn": [3.15, -3.15, 3.1, -3.1], "Ru": [0.27, -0.27, 0.06, -0.06], "Al": [0.05, -0.05, 0.02, -0.02]}, "list_of_orders": [{"order": "the ground state's order (spins opposed in 1/4 of the Mn–Mn pairs at 4.30 Å and half at 6.09 Å)", "energy_meV_per_magnetic_atom": -37}, {"order": "spins opposed in half of the Mn–Mn pairs at 4.30 Å and all at 6.09 Å", "energy_meV_per_magnetic_atom": -15.5}, {"order": "parallel spins on Mn with Ti opposed", "energy_meV_per_magnetic_atom": 0}, {"order": "spins opposed in 2/3 of the Mn–Mn pairs at 4.30 Å and none at 6.09 Å", "energy_meV_per_magnetic_atom": 36}]}, "structure": {"cell": {"a": 6.07}, "sites": [["Ti", "4a", 0, 0, 0], ["Mn", "4c", 0.25, 0.25, 0.25], ["Ru", "4d", 0.75, 0.75, 0.75], ["Al", "4b", 0.5, 0.5, 0.5]], "relaxed_in": "r²SCAN", "starting_structure": "a calculated one from the Open Quantum Materials Database"}, "ground_state": {"method": "r²SCAN", "program": "dft", "energy_above_hull_meV_per_atom": 16}, "notes_on_the_results": {"notes": ["By their coarse meshes of k-points, the list's energies can be several meV off.", "Spins are opposed in 1/4 of the Mn–Mn pairs at 4.29 Å and in half at 6.07 Å. The spins form (111) layers 3.5 Å apart, two up and two down.", "This is the lowest state found from six collinear starts. The list's distances and energies, per Mn, are from rougher runs with fewer k-points, on the structure relaxed from parallel spins. With the two compared states relaxed and with the full k-points, this state lies 40 meV per Mn below the state whose large Mn spins are parallel. The list leaves out further states, from +37 up.", "In its magnetic order, a distortion shifts atoms by up to 0.02 Å, which is averaged out in the structure that is given."]}}